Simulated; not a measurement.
{"formula": "Hf2CrPt9", "space_group": "P4/mmm", "property": "magnetocrystalline anisotropy and orbital moments", "method": {"name": "r²SCAN with spin–orbit coupling, in the projected form, by second variation, summed by tetrahedra", "program": "dft", "known_error": "On 20 ferromagnetic metals in our tests, given their measured structures and orders, it had the measured easy direction for 16 and the anisotropy constant within a factor of two for 10, but another order can reverse its sign. r²SCAN has no unique form for spins that can tilt. On 60 random magnets with small cells, in the DFT code but with smearing, older PAW data and coarser k-meshes, the spin–orbit part in its multicollinear form, which we trust less, differed from the projected form's by a median of 21%, and had the other sign for 6. In the projected form, second variation came within 10% of self-consistent runs for 56 of the 58 of those that had both."}, "notes": ["These values belong to the calculated collinear order, which may well not be the real one, and another order would have others.", "With so heavy an element, second variation can be a third off a self-consistent result.", "The anisotropy is for 0 K, and includes the dipolar energy. We haven't tested the orbital moments against measurements.", "An element's sites are numbered as they come in the structure.", "The remaining notes are on the crystal's structure and ground state.", "r²SCAN puts the magnetic metals Cr, Fe and Co too low in energy beside many of their compounds, so one that has been made can seem unstable, most of all where that element is among its competing phases.", "r²SCAN can give a metal moments that are too large, or that the real one lacks, and can choose the wrong order."], "caution": "The crystal's structure or ground state is in some doubt; see the notes after the results.", "structure": {"cell": {"a": 3.977, "c": 11.919}, "sites": [["Hf", "2g", 0, 0, 0.3281], ["Cr", "1a", 0, 0, 0], ["Pt", "1c", 0.5, 0.5, 0], ["Pt", "2e", 0, 0.5, 0.5], ["Pt", "2h", 0.5, 0.5, 0.3325], ["Pt", "4i", 0, 0.5, 0.1645]], "relaxed_in": "r²SCAN", "starting_structure": "a calculated one from the Alexandria database"}, "values": {"anisotropy_constant_MJ_per_m3": -0.79, "anisotropy_energy_meV_per_magnetic_atom": -0.93, "easy_plane_at_right_angles_to": "c", "direction_is_clear_of_the_k_point_error": true, "field_that_turns_it_out_of_the_plane_T": 9.5, "spin_magnetisation_T": 0.21, "orbital_moments_μB": {"spins along c": {"Cr": 0.072, "Pt1": 0.073, "Pt3": -0.001}, "spins along [110]": {"Cr": 0.091, "Pt1": 0.056, "Pt3": 0.004}}}, "ground_state": {"method": "r²SCAN", "program": "dft", "energy_above_hull_meV_per_atom": 4, "magnetic_order": "ferromagnetic", "kind_of_order_is_decided_in_this_method": false}, "notes_on_the_results": {"notes": ["Spin–orbit coupling is added to the collinear state by second variation. In r²SCAN the spin moments within atomic spheres are Cr 3.39, Pt1 −0.05 μB.", "The spins lie in the plane at right angles to c. Along c they cost 0.93 meV per magnetic atom more, so K = −0.79 MJ/m³, to within about 0.22 from the k-points and how they are summed.", "In meV per magnetic atom, the energy along [110] less that along c is made of −0.355 from spin–orbit coupling in second variation with smearing, −0.527 from removing the smearing and −0.045 from the dipolar fields between the atoms (without a sample's shape). Half the change in each element's spin–orbit energy is Hf −0.140, Cr +0.197, Pt −0.346. That splits what two elements cause together equally between them, and would add up to the first part if second order were exact. The shares leave out what removing the smearing adds, so they are at best a rough guide to which element causes the anisotropy.", "Orbital moments are means over a site's atoms, projected on orthogonalised (Löwdin) atomic orbitals, in second variation, and positive where parallel to the atom's spin.", "As a magnet it has no easy axis, and so no magnetic hardness.", "The dipolar part is summed over the spin density of the run without spin–orbit coupling. It leaves out each atom's field on itself, taking an atom to be all the points that lie nearest to it.", "In its projected form, r²SCAN sees the spin density only along the direction that is being tested, so a tilt of the spins away from that direction has no exchange field.", "The finest k-mesh has 5,400 points. The directions' energies are summed on it by tetrahedra, which have no smearing but converge more slowly with the k-mesh. The density, the spin and orbital moments and the elements' shares have a Gaussian smearing of 0.1 eV. The PAW data and the cutoff, of 627 eV, are the defaults of the DFT code.", "The remaining notes are on the crystal's structure and ground state.", "The magnetic order is undecided, since the lowest states are too close to rank with confidence."]}, "run_times": {"this_property": ["r²SCAN single point (12 atoms, 200 k-points, spin-polarised): 75 s on 4 vCPUs (Intel Xeon).", "NumPy and SciPy, dipolar sum over the spin density: 14 s on 4 vCPUs (Intel Xeon).", "r²SCAN single point with force-theorem magnetic anisotropy, continued from the converged state, 2 runs (12 atoms, 200 k-points, spin-polarised): 12 min (1,600-point k-mesh for the non-self-consistent bands) and 27 min (5,400-point k-mesh for the non-self-consistent bands) on 4 vCPUs (Intel Xeon).", "Together these used 2.7 vCPU-hours."]}}